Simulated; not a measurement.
{"formula": "Rb2CO3", "space_group": "Pnma", "property": "band gap", "method": {"name": "HSE06, without phonons or spin–orbit coupling, but for the values that name the coupling", "program": "dft"}, "structure": {"cell": {"a": 7.484, "b": 5.952, "c": 9.98}, "sites": [["Rb", "4c", 0.0329, 0.25, 0.2265], ["Rb", "4c", 0.1841, 0.25, 0.5823], ["C", "4c", 0.2568, 0.25, 0.9176], ["O", "4c", 0.3221, 0.25, 0.0379], ["O", "8d", 0.2258, 0.0618, 0.8575]], "relaxed_in": "r²SCAN", "starting_structure": "a calculated one from the Materials Project"}, "values": {"band_gap_eV": 5.03, "gap_type": "direct", "valence_top_at": "Γ", "conduction_bottom_at": "Γ", "least_direct_gap_eV": 5.03, "band_gap_with_spin_orbit_eV": 5.03}, "ground_state": {"method": "r²SCAN", "program": "dft", "energy_above_hull_meV_per_atom": 0, "band_gap_eV": 3.9, "magnetic_order": "none"}, "notes_on_the_results": {"notes": ["Spin–orbit coupling doesn't change the gap in r²SCAN on this structure, and so is taken not to change HSE06's."], "on_the_method": {"known_error": "In our tests on crystals other than halides to which it gave 4 to 6 eV, HSE06 missed 14 measured band gaps by 0.4 eV on average, nearly always too narrow, and 28 edges of absorption by as much, either way."}}, "run_times": {"this_property": ["HSE06 single point with band energies (24 atoms, 18 k-points, bands at 6 k-points): 33 s on 16 vCPUs (AMD EPYC).", "r²SCAN+SOC single point with band energies (24 atoms, 24 k-points, with a search for the band edges over many further k-points): 20 s on 16 vCPUs (AMD EPYC).", "Together these used 14 vCPU-minutes.", "Of these, the runs added for a study of the band edges with spin–orbit coupling (methods run: r²SCAN+SOC) used 5.3 vCPU-minutes.", "A calculation may also rest on runs that weren't added for it."]}}